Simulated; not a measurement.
{"formula": "NiZnGe", "space_group": "P4/nmm", "property": "electric field gradients and quadrupole couplings", "method": {"name": "r²SCAN", "program": "our DFT code", "known_error": "In our tests on 74 crystals, 83 quadrupole couplings of various elements lay typically 10% from the measured ones, and within 25% four times in five, though small ones can be far off."}, "notes": ["The gradients are for atoms at rest. Vzz is the tensor's principal value of largest size. A coupling is the size of eQVzz/h, for the isotope's tabulated quadrupole moment Q (Stone, IAEA, INDC(NDS)-0833, 2021).", "The gradient at Ni is less sure than the known error says. In our repeats of gradients over 0.3 × 10²¹ V/m² that passed our other checks, our DFT code's and VASP's sizes differed by over a quarter at 17 of 48 sites of Ni and 12 of 44 of Ir, against 4% of all others."], "caution": "Some of these results are doubtful; see the notes after them.", "structure": {"origin_choice": 2, "cell": {"a": 3.869, "c": 5.631}, "sites": [["Ni", "2a", 0.75, 0.25, 0], ["Zn", "2c", 0.25, 0.25, 0.2937], ["Ge", "2c", 0.25, 0.25, 0.7362]], "relaxed_in": "r²SCAN", "starting_structure": "a calculated one from the Alexandria database"}, "values": {"sites": {"Ni": {"Vzz_1e21_V_per_m2": 0.49, "asymmetry": 0.0, "isotope": "61Ni", "quadrupole_coupling_size_MHz": 1.93, "highest_NQR_line_MHz": 0.964}, "Zn": {"Vzz_1e21_V_per_m2": -3.91, "asymmetry": 0.0, "Vzz_axis": "along c (towards a neighbouring Ge)", "isotope": "67Zn", "quadrupole_coupling_size_MHz": 11.5, "highest_NQR_line_MHz": 3.46}, "Ge": {"Vzz_1e21_V_per_m2": -6.93, "asymmetry": 0.0, "isotope": "73Ge", "quadrupole_coupling_size_MHz": 32.8, "highest_NQR_line_MHz": 5.47}}}, "ground_state": {"method": "r²SCAN", "program": "our DFT code", "energy_above_hull_meV_per_atom": 48, "magnetic_order": "none"}, "notes_on_the_results": {"notes": ["At Ni and Ge, a coarser mesh of k-points may change the gradient by up to a quarter, or by 0.04 × 10²¹ V/m² where it is small.", "The remaining notes are on the crystal's structure and ground state.", "Another structure of this formula, one built by analogy with a form of MgNiGe, in space group Pnma, lies 29 meV per atom below the crystal."]}, "run_times": {"this_property": ["Our DFT code, r²SCAN single point with electric field gradients (6 atoms, 4,500 k-points): 9 s on 16 vCPUs (Intel Xeon).", "Our DFT code, r²SCAN single point with electric field gradients (6 atoms, 2,268 k-points): 17 s on 4 vCPUs (AMD EPYC).", "Together these used 3.5 vCPU-minutes."]}}